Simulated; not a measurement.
{"formula": "Ti5In4Al", "space_group": "P4/mmm", "property": "orbital make-up of the electronic states", "method": {"name": "r²SCAN, with Löwdin's projections of the states", "program": "our DFT code", "known_error": "In our tests on 61 crystals, our DFT code and VASP agreed within 0.05 eV on a centre and 1 point on a share nine times in ten, but another choice of orbitals often changes a share by 10 to 60% of itself, and typically moves a centre by 0.1 eV, or by 0.3 for an early metal's d and 0.7 for a metal's p."}, "notes": ["Our DFT code projects the states on free atoms' orbitals, made orthogonal by Löwdin's method, and our own script averages over energy, so counts and shares are approximate.", "A shell's centre is the mean energy of the middle 80% of its filled states, over all its element's atoms, and its marks are the means around their 10% and 90% points. Its count includes its share of the bonds, so a formally empty shell has one too.", "Energies are from the Fermi level, and states are counted down to −17 eV. A shell may have gaps between its marks, so its centre is a mean and needn't be a level. Weight in a distant band can pull a mark far out, and the centre too.", "Densities of states are of both spins, and are converged to about 5%, except beside narrow peaks and in dips. Those at the Fermi level are averaged over about 0.1 eV, so beside a steep edge they take in its tail.", "The rest of the states lies in shells that aren't named, such as most elements' outer s, or in no orbital, as between the atoms. Most metals' empty p shells aren't projected on, so their neighbours' counts and shares take in part of that weight.", "These states are calculated without spin–orbit coupling, which would split In 5p.", "The remaining notes are on the crystal's structure and ground state.", "r²SCAN can give a metal moments that are too large, or that the real one lacks, and can choose the wrong order."], "caution": "The crystal's structure or ground state is in some doubt; see the notes after the results.", "structure": {"cell": {"a": 2.943, "c": 21.397}, "sites": [["Ti", "1a", 0, 0, 0], ["Ti", "2g", 0, 0, 0.2051], ["Ti", "2g", 0, 0, 0.4116], ["In", "2h", 0.5, 0.5, 0.1024], ["In", "2h", 0.5, 0.5, 0.3081], ["Al", "1d", 0.5, 0.5, 0.5]], "relaxed_in": "r²SCAN", "starting_structure": "a calculated one from the Alexandria database"}, "values": {"filled_shells": {"Ti 3d": {"electrons_per_atom": 2.9, "centre_eV": -1.35, "lower_mark_eV": -3.8, "upper_mark_eV": -0.2}, "In 5s": {"electrons_per_atom": 1.1, "centre_eV": -6.37, "lower_mark_eV": -9.1, "upper_mark_eV": -2.9}, "In 5p": {"electrons_per_atom": 2.5, "centre_eV": -3.23, "lower_mark_eV": -7.3, "upper_mark_eV": -1.1}, "Al 3p": {"electrons_per_atom": 2.4, "centre_eV": -2.87, "lower_mark_eV": -6.3, "upper_mark_eV": -1.0}}, "states_at_the_fermi_level_per_eV_per_atom": 0.59, "mean_states_per_eV_per_atom_in_ranges_from_the_fermi_level": {"−1.5 to 0 eV": 0.76, "−0.3 to 0 eV": 0.74, "0 to 0.3 eV": 0.49, "0 to 1.5 eV": 0.83}, "shares_at_the_fermi_level_percent": {"Ti 3d": 82, "In 5p": 9, "Al 3p": 2, "In 5s": 1, "the rest": 6}, "states_at_the_fermi_level_per_eV_per_atom_of_its_element": {"Ti 3d": 0.96, "In 5s": 0.01, "In 5p": 0.14, "Al 3p": 0.13}}, "ground_state": {"method": "r²SCAN", "program": "our DFT code", "energy_above_hull_meV_per_atom": 5, "magnetic_order": "antiferromagnetic", "kind_of_order_is_decided_in_this_method": false}, "notes_on_the_results": {"notes": ["Within 1.5 eV of the Fermi level the density of states, per eV and atom and averaged over about 0.1 eV, is highest (1.42) at the upper end of that range. Within 1.5 eV of the Fermi level it is lowest (0.48) at +0.20 eV.", "The remaining notes are on the crystal's structure and ground state.", "The magnetic order is undecided, since the lowest states are too close to rank with confidence.", "In its magnetic order, a distortion strains the crystal by up to 0.5%, which is averaged out in the structure that is given."]}, "run_times": {"this_property": ["Our DFT code, r²SCAN single point with density of states (20 atoms, 432 k-points, 3,168-point k-mesh for the density of states, spin-polarised): 7.5 min on 16 vCPUs (AMD EPYC)."]}}